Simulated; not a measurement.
{"property": "core-level binding energies and their shifts (XPS)", "surface": "bare Mo(110)", "species": "N (nitrogen atom), adsorbed whole. It is bonded to 3 Mo of the surface, in a hollow with no atom of the next layer beneath it.", "structure_from": "r²SCAN+rVV10 in our DFT code relaxed it, after a search with a learned potential. It's the lowest structure found in which the adsorbate stays whole, and its reactions, which may lead lower, weren't searched for. In that functional it lies at -6.75 eV from the clean slab and the free adsorbate.", "series": ["Core levels after adsorption of single atoms on bare Mo(110), changing the element", "Core levels after adsorption of NHx on bare Mo(110), changing the number of H", "Core levels after adsorption of N on the close-packed faces of bare metals, changing the metal", "Core levels after adsorption of N on the metals, nitrides and oxides that meet in selective deposition, changing the surface"], "slab": "The slab was cut from the bulk crystal, with 4 atomic layers. The lowest 2 are held at the bulk's places. Here its cell has 64 Mo and N in all, on 1.12 nm², which makes 0.89 of the added species per nm².", "definition": "A binding energy is the energy that takes one electron out of that atom's core shell, with the other electrons relaxed and the nuclei held, as in the main line of an X-ray photoelectron spectrum (XPS). It counts from the Fermi level. For a shift from a gas, the clean face's work function is added. A shift is this line less the other, so that a positive one is a higher binding energy. Its initial-state part is the change in the depth of the shell's Kohn–Sham level without a hole, and its final-state part is the rest, which is negative where the hole is better screened. Satellites, multiplets and vibrations are left out.", "method": "Plane-wave PAW DFT in VASP 6.6.1, in r²SCAN, RPBE and PBEsol, all on that one structure, with a cutoff of 450 eV, real-space projectors, Gaussian smearing of 0.15 eV, a Γ-centred 3×3 mesh, and the Coulomb kernel cut off across the vacuum. The PAW files are Mo_sv and N_GW. Each energy is the difference of two self-consistent total energies, with and without the hole (ΔSCF). The hole is spherical and has no spin, and the rest of the core is frozen. The runs have no spin. The electron goes to the Fermi level. Our own classical correction, for a charge and its mirror image with the calculated dipole, takes out the repulsion of the hole's periodic images. Charges are Bader's, from critic2, and count the hole's own. They're only a rough guide to a shift, since a hole makes its atom's basin swell, and the border between two atoms of one element moves easily. So a species' gain of Bader electrons overstates what the hole draws from the slab, most of all where its atom is bonded to the surface. A bond here is a distance within about 0.4 Å of the sum of two covalent radii.", "scale": "The calculation gives only differences, so each functional is made to match one measured line of each element, which no shift depends on: N 1s at 405.52 eV in NH3 gas (as given by Jana and Herbert, 2023); Mo 3d5/2 at 227.9 eV from the Fermi level in molybdenum (as given by the X-Ray Data Booklet).", "known_errors": "Our lab check was on faces of metals, clean and with atoms or small molecules. r²SCAN missed 19 measured shifts of the substrate's own top atoms by 0.07 eV on average, or 20% of their mean size (RPBE by 0.06 eV and PBEsol by 0.06 eV), and by 0.1 at most, and had the right sign in 15 of the 15 of 0.2 eV or more. It missed 34 binding energies by 0.20 eV on average, or 0.05% (RPBE by 0.26 eV and PBEsol by 0.27 eV), and by 0.7 at most. In a change of those from one species or surface to another it missed by 0.29 eV, or 23% of the changes' mean size. That met our own marks. On the molecules by which we chose the PAW files, r²SCAN's shifts differed on average from those of all-electron PySCF, whose whole core relaxes, by 0.04 eV for N (1%; 8 molecules; 0.02 eV in the final-state part alone) and 0.17 eV for Mo (3%; 4 molecules; 0.04 eV in the final-state part alone). In tests on Al, Cu or Ru, a line moved by 0.02 eV on average and 0.07 at most with the holes twice as far apart, at the same coverage (6 holes, in PBEsol); by 0.01 eV on average and 0.02 at most with a finer k-mesh (6 holes, in PBEsol); by 0.04 eV on average and 0.14 at most with a cutoff of 600 eV and exact projectors (6 holes, in r²SCAN). At the top of a tall species the holes' distance moved one by 0.11 eV. No thicker slab of a metal was tested. No shift of a surface species from a free molecule was checked against measurements, and such a one also has the error of the face's vacuum level. The lines are for this coverage, and include the field of the species in the other cells. In three PBEsol tests outside metals, a quarter of the coverage moved a line by 0.14 to 0.37 eV, or 14 to 27% of the species' change to the vacuum level. A line also depends on its structure: bonds 0.02 Å shorter moved one molecule's Hf 4f by 0.22 eV.", "substrate": {"about": "Its own lines are of a hole in a supercell of 64 atoms of the bulk crystal, at the slab's calculated lattice. The scales' crystals have lattices of their own, so even a pure metal's line can differ a little from the one that sets its scale.", "binding_energy_eV": {"Mo 3d5/2": {"r²SCAN": 227.9, "RPBE": 227.9, "PBEsol": 227.9}}, "clean_face's_work_function_eV": {"r²SCAN": 4.63, "RPBE": 4.45, "PBEsol": 4.74}, "work_function_with_the_species_in_r²SCAN_eV": 4.69}, "lines": [{"line": "N 1s", "atom": "N1", "which_is": "N, bonded to 3 Mo of the surface", "atoms_like_it_with_itself": 1, "bond_lengths_ang": {"surface Mo": [1.95, 1.95, 2.08]}, "height_over_the_clean_face's_outermost_heavy_atom_ang": 1.1, "binding_energy_eV": {"r²SCAN": 396.36, "RPBE": 396.45, "PBEsol": 396.66}, "shifts": [{"from": "free NH3's N bonded to 3 H", "eV": {"r²SCAN": -4.53, "RPBE": -4.62, "PBEsol": -4.12}, "initial-state_part_in_r²SCAN_eV": 1.2, "final-state_part_in_r²SCAN_eV": -5.73}], "in_r²SCAN": {"bader_charge_without_and_with_the_hole_e": [-1.25, -1.16], "species'_gain_of_bader_electrons_with_the_hole": 0.92, "correction_for_the_hole's_images_already_included_eV": 0.0}}, {"line": "Mo 3d5/2", "atom": "Mo2", "which_is": "surface Mo bonded to 10 Mo, and to N of the species", "atoms_like_it_with_itself": 3, "bond_lengths_ang": {"Mo": "2.70 to 3.16", "species N": [1.95]}, "height_over_the_clean_face's_outermost_heavy_atom_ang": 0.1, "binding_energy_eV": {"r²SCAN": 227.96, "RPBE": 227.92, "PBEsol": 227.91}, "shifts": [{"from": "the substrate's own line", "eV": {"r²SCAN": 0.06, "RPBE": 0.02, "PBEsol": 0.02}, "initial-state_part_in_r²SCAN_eV": 0.13, "final-state_part_in_r²SCAN_eV": -0.07}], "in_r²SCAN": {"bader_charge_without_and_with_the_hole_e": [0.39, -0.06], "range_of_the_like_atoms'_initial-state_shifts_from_this_one_eV": [-0.13, 0.0], "correction_for_the_hole's_images_already_included_eV": 0.0}}], "agreement_of_the_functionals": {"shifts_whose_sign_they_agree_on": 1, "shifts_whose_sign_they_disagree_on": 0, "other_shifts_within_0.1_eV_of_zero_in_one_or_more": 1, "their_mean_span": "0.27 eV, or 12% of the shifts' mean size"}, "clean_face's_top_atoms'_binding_energies_in_r²SCAN_eV": ["Mo bonded to 10 Mo, 0.0 Å deep: 227.71", "Mo bonded to 14 Mo, 2.1 Å deep: 228.03"], "structure": {"about": "In Å, with z along the outward normal. The atoms with lines are numbered, and the rest of the species and the slab's nearest atoms follow.", "cell_ang": [[10.891, 0.0, 0.0], [-3.63, 10.268, 0.0], [0.0, 0.0, 18.0]], "atoms": ["N1 0.00 0.00 0.00", "Mo2 1.32 0.97 -1.06", "Mo -0.47 -1.57 -1.06", "Mo -1.46 1.03 -1.08", "Mo 0.43 -0.30 -3.27", "Mo 0.43 3.55 -1.15", "Mo 4.06 0.98 -1.13", "Mo 2.26 2.27 -3.29", "Mo 2.34 -1.65 -1.13", "Mo -0.47 2.26 -3.26", "Mo 3.15 -0.30 -3.26", "Mo 3.16 3.53 -1.14"]}, "run_times": ["the ground state of a slab in VASP, in PBEsol and then RPBE and then r²SCAN (65 atoms): 2,450 s on 16 vCPUs (Intel Xeon).", "a core hole of a slab in VASP, in PBEsol and then RPBE and then r²SCAN, 2 runs (65 atoms): 1,725 to 2,925 s each on 16 vCPUs (AMD EPYC, Intel Xeon)."]}